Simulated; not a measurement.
{"material": "amorphous SiO₂/largely crystalline HfO₂ with an oxide layer of 75% Cs and 25% Mg", "family": "dipole layers between amorphous silica and largely crystalline hafnia", "design": {"dopant": "Cs", "codopant": "Mg", "share": 25}, "added_cations_1e14_per_cm2": {"Cs": 5.44, "Mg": 1.81}, "method": "Learned potentials made this structure. NEP89 quenched the two films, and PET-MAD relaxed them, and then, with every mass set to 25 u, melted the middle of the stack at 5000 K, held it at 3200 K for 4.5 ps, cooled it to 1400 K in 9 ps and then to 100 K, and relaxed it. r²SCAN at 500 eV (PAW, Γ point, dipole correction) then relaxed it for up to 12 steps, towards 0.12 eV/Å. Atoms tagged 0 stayed where the potentials put them, and those tagged 2 moved as one body. The undoped stacks' and crystalline oxides' values were calculated beforehand in the DFT code, with the same PAW files. A threshold shift is the vacuum step of a blank, which is the same stack with a layer of HfO₂, less this stack's.", "check_against_measurements": "This method missed its check: for six elements, differences between mean shifts were 0.32 V off, where 0.25 was allowed and predicting no change gives 0.44. That supports a large change's direction, and not its size. The other quantities are unchecked. No measured shift was compared for Cs.", "limits": "There is no silicon channel, gate metal or fixed charge, and the layer was put at the interface by hand. The potentials have no explicit long-range electrostatics. PET-MAD's energies favour large dipoles more than r²SCAN's do, so it probably exaggerates differences between layers. The slab's free faces can set its gap. The melt's height is fixed by an assumed volume for each oxide, which the added thickness mostly repeats.", "note": "This is one small glass. Its step scatters from glass to glass by 0.6 to 1.2 V, depending on the layer, so only the mean of many is a prediction. A state's shares are as the DFT code divides it among the atoms, and another division would give other shares.", "zero_of_the_shifts": "The blank only adds HfO₂ to HfO₂, which should shift nothing, yet its vacuum step lies 0.26 ± 0.05 V from that of the stack with no layer, for an unknown cause. So the zero of these shifts is unsure by about that much, and those from the blank were mostly more negative than the measured ones.", "threshold_shift_of_all_cells_V": {"mean": -1.752, "standard_error": 0.116, "cells": 122, "mean_from_the_stack_with_no_layer": -1.481}, "r2SCAN": {"vacuum_step_hafnia_less_silica_eV": 0.155, "slab_gap_eV": 3.475, "highest_filled_state_shares": {"O": 0.93, "Si": 0.0, "Hf": 0.04, "Cs": 0.03, "Mg": 0.0}, "lowest_empty_state_shares": {"O": 0.69, "Si": 0.23, "Hf": 0.0, "Cs": 0.04, "Mg": 0.03}, "threshold_shift_V": -1.772, "largest_force_left_eV_per_angstrom": 0.074, "dopants": {"Cs": {"effective_coordination_number": 4.56, "oxygen_bond_angstrom": 2.961, "share_of_its_oxygens_on_Si": 0.43, "share_of_its_oxygens_on_Hf": 0.62}, "Mg": {"effective_coordination_number": 3.92, "oxygen_bond_angstrom": 1.952, "share_of_its_oxygens_on_Si": 0.25, "share_of_its_oxygens_on_Hf": 0.75}}, "Si_O_Si_bridges": 46, "oxygens_on_one_Si": 4, "O_O_bonds": 0}, "structure_from_the_learned_potentials": {"cell_angstrom": [10.5, 10.5, 30.0], "elements": "O O O O Si O Si O O O O O Si O O Si Si Si O Si Si O O O Si O Si O O Si O O O Si O O O O O Si Si O O Si O O O O O Si Si O O O O O O Si Si O Si O O O Si Si O O Si O O Si O O Hf Hf O O O O O O O O O Hf Hf O Hf O Hf Hf Hf Hf O O Hf O Hf O O O O O O O O Hf Hf O Hf Hf Hf O O O Hf O O O O O O Hf O Hf O O O O O O Hf Hf O O O Hf O O O O Hf Hf Cs O O Cs Cs Cs O Mg O Mg Cs O Cs", "tags": "1011000011011110101110010000111011011111000100010111010000001110010100101121121211222112121112222122121112122222112222212112111112122121111222121111111111111", "positions_angstrom": [[4.459, 8.227, 10.147], [8.443, 6.073, 7.877], [6.404, 4.905, 12.442], [5.348, 9.813, 12.018], [9.724, 2.888, 8.358], [2.887, 0.908, 8.063], [4.263, 3.494, 7.031], [10.034, 6.24, 5.867], [0.939, 8.962, 10.162], [2.82, 8.715, 12.066], [4.219, 4.968, 6.364], [9.641, 6.688, 10.266], [3.494, 1.829, 9.336], [4.95, 5.705, 10.304], [3.644, 3.526, 15.495], [7.697, 0.242, 5.888], [3.224, 3.026, 12.2], [8.454, 5.959, 6.244], [6.728, 1.573, 11.059], [3.258, 2.396, 14.498], [5.014, 5.543, 11.916], [3.634, 6.554, 8.226], [2.22, 6.694, 6.061], [2.911, 0.957, 15.147], [1.938, 1.7, 6.976], [7.77, 4.581, 5.654], [6.352, 8.117, 6.148], [4.83, 7.526, 6.004], [7.764, 4.975, 10.216], [5.831, 0.28, 10.729], [8.46, 3.16, 11.995], [3.028, 2.708, 6.275], [8.927, 8.878, 9.059], [8.982, 5.562, 9.3], [8.655, 2.882, 7.171], [9.074, 2.038, 9.604], [4.862, 7.095, 12.522], [3.763, 4.567, 12.206], [2.792, 2.388, 10.746], [8.372, 1.799, 11.067], [7.491, 9.409, 8.531], [9.236, 10.458, 5.445], [0.541, 7.594, 7.962], [1.651, 7.909, 11.207], [6.641, 9.567, 5.416], [3.904, 3.24, 8.623], [10.012, 4.357, 8.993], [6.723, 9.784, 9.867], [6.643, 8.289, 7.731], [3.871, 6.766, 9.744], [7.883, 4.648, 11.803], [2.414, 6.676, 10.488], [7.672, 0.173, 7.522], [0.545, 7.387, 12.272], [0.144, 10.117, 7.729], [0.609, 8.67, 5.561], [5.844, 3.1, 6.86], [0.024, 8.908, 8.81], [0.727, 7.261, 6.362], [7.322, 1.73, 5.336], [9.469, 7.037, 11.874], [2.039, 2.916, 13.349], [8.989, 5.601, 12.534], [1.306, 0.767, 5.804], [0.179, 10.134, 6.099], [4.419, 8.49, 11.753], [0.671, 2.4, 7.777], [8.508, 8.16, 12.383], [3.73, 6.478, 6.628], [7.495, 7.1, 5.602], [4.57, 0.789, 9.902], [7.357, 3.101, 6.242], [0.505, 9.493, 15.882], [4.806, 3.263, 18.899], [7.334, 7.115, 24.236], [1.027, 3.694, 20.6], [10.409, 7.058, 18.906], [8.482, 1.866, 24.664], [4.877, 1.822, 21.076], [8.808, 3.617, 22.851], [10.141, 1.856, 20.997], [10.199, 8.817, 21.017], [3.232, 5.362, 24.661], [0.834, 3.613, 22.658], [0.795, 8.865, 24.616], [0.973, 0.201, 20.411], [1.908, 0.086, 16.662], [8.483, 8.864, 24.664], [9.093, 5.325, 18.785], [6.082, 3.618, 22.651], [6.06, 7.229, 20.423], [8.936, 2.067, 19.196], [1.032, 6.997, 20.59], [7.334, 3.616, 24.237], [3.238, 8.869, 24.66], [6.041, 8.867, 24.605], [4.674, 8.868, 23.131], [2.124, 8.709, 20.222], [9.925, 8.866, 23.142], [3.237, 1.866, 24.66], [7.812, 6.778, 19.501], [3.553, 3.616, 22.843], [8.354, 0.021, 14.8], [4.947, 7.48, 18.816], [4.849, 8.887, 21.029], [3.558, 7.116, 22.851], [7.352, 1.651, 20.358], [4.673, 1.868, 23.13], [7.337, 0.114, 24.237], [0.793, 1.867, 24.619], [9.925, 1.867, 23.143], [2.087, 3.614, 24.241], [6.087, 0.13, 20.577], [8.864, 5.287, 16.935], [8.806, 7.119, 22.846], [6.037, 5.366, 24.608], [2.087, 7.116, 24.241], [6.084, 7.114, 22.649], [0.836, 7.118, 22.657], [10.132, 5.374, 21.037], [3.557, 0.118, 22.844], [9.922, 0.075, 19.104], [2.106, 2.019, 20.51], [2.092, 0.115, 24.242], [0.386, 1.374, 16.741], [3.676, 9.054, 18.947], [10.36, 3.614, 18.944], [8.22, 1.502, 17.478], [2.283, 0.313, 18.718], [0.789, 5.37, 24.609], [5.345, 5.378, 20.918], [8.479, 5.368, 24.66], [4.671, 5.365, 23.133], [6.013, 3.492, 20.374], [6.041, 1.868, 24.604], [8.551, 8.924, 17.411], [2.124, 5.352, 20.261], [8.985, 8.59, 19.292], [7.338, 9.092, 20.318], [8.81, 0.116, 22.851], [0.836, 0.115, 22.661], [6.085, 0.115, 22.651], [9.292, 0.059, 16.503], [9.921, 5.369, 23.136], [6.393, 3.364, 16.322], [4.263, 2.149, 13.128], [4.927, 0.133, 18.942], [0.952, 0.198, 13.021], [3.29, 5.345, 17.595], [6.052, 8.424, 16.032], [7.729, 3.889, 19.327], [3.701, 1.727, 19.404], [9.009, 0.572, 11.8], [8.199, 9.89, 13.039], [0.278, 6.881, 15.582], [3.117, 8.903, 17.079], [9.939, 3.357, 14.931]]}, "structure_after_r2SCAN": {"cell_angstrom": [10.5, 10.5, 30.0], "elements": "O O O O Si O Si O O O O O Si O O Si Si Si O Si Si O O O Si O Si O O Si O O O Si O O O O O Si Si O O Si O O O O O Si Si O O O O O O Si Si O Si O O O Si Si O O Si O O Si O O Hf Hf O O O O O O O O O Hf Hf O Hf O Hf Hf Hf Hf O O Hf O Hf O O O O O O O O Hf Hf O Hf Hf Hf O O O Hf O O O O O O Hf O Hf O O O O O O Hf Hf O O O Hf O O O O Hf Hf Cs O O Cs Cs Cs O Mg O Mg Cs O Cs", "tags": "1011000011011110101110010000111011011111000100010111010000001110010100101121121211222112121112222122121112122222112222212112111112122121111222121111111111111", "positions_angstrom": [[4.448, 8.175, 10.152], [8.443, 6.073, 7.877], [6.392, 4.87, 12.423], [5.321, 9.787, 11.998], [9.724, 2.888, 8.358], [2.887, 0.908, 8.063], [4.263, 3.494, 7.031], [10.034, 6.24, 5.867], [0.936, 8.966, 10.156], [2.806, 8.688, 12.058], [4.219, 4.968, 6.364], [9.633, 6.686, 10.248], [3.506, 1.822, 9.337], [4.882, 5.636, 10.318], [3.846, 3.222, 15.494], [7.697, 0.242, 5.888], [3.28, 2.926, 12.224], [8.454, 5.959, 6.244], [6.755, 1.532, 11.058], [3.442, 2.129, 14.466], [4.981, 5.491, 11.932], [3.634, 6.554, 8.226], [2.22, 6.694, 6.061], [3.157, 0.646, 15.031], [1.938, 1.7, 6.976], [7.77, 4.581, 5.654], [6.352, 8.117, 6.148], [4.83, 7.526, 6.004], [7.747, 4.967, 10.198], [5.832, 0.26, 10.735], [8.462, 3.151, 11.972], [3.028, 2.708, 6.275], [8.927, 8.874, 9.043], [8.974, 5.554, 9.3], [8.655, 2.882, 7.171], [9.077, 2.029, 9.59], [4.835, 7.05, 12.516], [3.753, 4.495, 12.266], [2.814, 2.363, 10.744], [8.392, 1.782, 11.062], [7.491, 9.409, 8.531], [9.236, 10.458, 5.445], [0.541, 7.594, 7.962], [1.63, 7.902, 11.205], [6.641, 9.567, 5.416], [3.904, 3.24, 8.623], [10.012, 4.357, 8.993], [6.717, 9.76, 9.865], [6.643, 8.289, 7.731], [3.835, 6.725, 9.756], [7.871, 4.633, 11.788], [2.366, 6.66, 10.474], [7.672, 0.173, 7.522], [0.509, 7.393, 12.261], [0.144, 10.117, 7.729], [0.609, 8.67, 5.561], [5.844, 3.1, 6.86], [0.024, 8.908, 8.81], [0.727, 7.261, 6.362], [7.322, 1.73, 5.336], [9.44, 7.033, 11.854], [2.155, 2.704, 13.401], [8.972, 5.596, 12.508], [1.306, 0.767, 5.804], [0.179, 10.134, 6.099], [4.405, 8.455, 11.754], [0.671, 2.4, 7.777], [8.448, 8.148, 12.314], [3.73, 6.478, 6.628], [7.495, 7.1, 5.602], [4.606, 0.79, 9.864], [7.357, 3.101, 6.242], [0.671, 9.237, 16.002], [4.926, 3.089, 18.851], [7.432, 6.932, 24.197], [1.14, 3.521, 20.568], [10.502, 6.885, 18.862], [8.58, 1.682, 24.625], [4.966, 1.636, 21.03], [8.906, 3.433, 22.812], [10.241, 1.678, 20.954], [10.29, 8.648, 20.961], [3.33, 5.178, 24.623], [0.932, 3.429, 22.619], [0.893, 8.681, 24.578], [1.079, 0.016, 20.361], [2.124, -0.141, 16.621], [8.581, 8.68, 24.625], [9.201, 5.158, 18.767], [6.18, 3.434, 22.612], [6.172, 7.042, 20.395], [9.04, 1.927, 19.2], [1.122, 6.824, 20.557], [7.432, 3.432, 24.199], [3.336, 8.686, 24.622], [6.139, 8.683, 24.566], [4.772, 8.684, 23.092], [2.223, 8.522, 20.19], [10.023, 8.682, 23.103], [3.335, 1.682, 24.621], [7.916, 6.61, 19.461], [3.651, 3.432, 22.804], [8.64, -0.069, 14.786], [5.067, 7.272, 18.783], [4.937, 8.704, 20.974], [3.656, 6.933, 22.812], [7.434, 1.466, 20.294], [4.771, 1.684, 23.092], [7.435, -0.069, 24.198], [0.891, 1.684, 24.58], [10.023, 1.683, 23.104], [2.185, 3.431, 24.202], [6.184, -0.052, 20.55], [8.958, 5.131, 16.915], [8.904, 6.935, 22.807], [6.135, 5.183, 24.569], [2.185, 6.932, 24.203], [6.182, 6.931, 22.61], [0.934, 6.935, 22.618], [10.231, 5.196, 20.99], [3.655, -0.065, 22.805], [10.052, -0.082, 19.028], [2.201, 1.84, 20.438], [2.19, -0.068, 24.204], [0.652, 1.207, 16.558], [3.806, 8.851, 18.944], [10.471, 3.452, 18.91], [8.462, 1.435, 17.406], [2.408, 0.102, 18.67], [0.887, 5.186, 24.57], [5.452, 5.196, 20.875], [8.577, 5.185, 24.622], [4.769, 5.182, 23.094], [6.106, 3.31, 20.346], [6.139, 1.685, 24.566], [8.62, 8.818, 17.39], [2.219, 5.184, 20.214], [9.072, 8.413, 19.25], [7.436, 8.912, 20.285], [8.908, -0.068, 22.812], [0.934, -0.069, 22.623], [6.183, -0.069, 22.612], [9.506, -0.078, 16.53], [10.019, 5.185, 23.098], [6.542, 3.259, 16.381], [4.393, 2.029, 13.028], [5.049, -0.062, 18.896], [0.919, 0.081, 13.187], [3.404, 5.148, 17.545], [6.173, 8.239, 16.054], [7.84, 3.728, 19.328], [3.817, 1.544, 19.345], [9.061, 0.568, 11.786], [8.29, 9.874, 13.038], [0.421, 6.665, 15.567], [3.315, 8.686, 17.046], [9.98, 3.19, 14.959]]}, "run_times": ["melt and quench of 2 cells with the learned potential PET-MAD, 64 runs (157 atoms): 2,923 to 5,324 s each on 4 vCPUs (AMD EPYC, Intel Xeon).", "r²SCAN relaxation, 126 runs (157 atoms): 111 to 1,093 s each on 16 vCPUs (AMD EPYC, Intel Xeon).", "HSE06 single point, 4 runs (157 atoms): 379 to 848 s each on 16 vCPUs (AMD EPYC, Intel Xeon)."]}